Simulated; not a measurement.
{"material": "amorphous Zn₅₀Ge₂₆Sn₂₄ oxide", "family": "amorphous oxide semiconductors", "design": {"base": "Zn", "second": "Sn", "second_percent": 24, "third": "Ge", "third_percent": 26, "fourth": null, "fourth_percent": 0}, "nominal_atomic_percent": {"Ge": 10.4, "O": 60.0, "Sn": 9.6, "Zn": 20.0}, "method": "One cell of this glass, which learned potentials quenched from the melt and DFT then relaxed. One cell's values scatter about the glass's. Springs kept the hot anions from pairing. So fast a quench leaves more disorder than a real glass has, and the composition may really crystallise or unmix. VASP then calculated the cells in r²SCAN+rVV10 at one k-point, without spin. A cell counts as relaxed if no force is over 0.15 eV/Å. A learned potential proposes how the ions follow a strain or a field, and directions in which it slides are pinned. That can leave one cell's modulus a fifth too high. The moduli are Voigt's averages, an upper bound. Neighbours are counted within 1.32 times the cation's usual distance to its three nearest anions, and their means are over the cations. The mean bond length averages each kind of bond's median. The formation energy is from the elements' crystals and molecules, whose runs had their own cutoff and k-meshes, with no correction. The electrons' responses are plain r²SCAN's. ε∞ is from our DFT code, by perturbation theory on a 3×3×3 mesh, with the cells as VASP had relaxed them. The ions' part of κ is VASP's, with Born charges from a finite field at one k-point. The spectrum is VASP's, of independent electrons on a 3×3×3 mesh, with the empty bands raised by HSE06's shift. Tauc's line is fitted where α is 30,000 to 200,000 per cm, and no gap is given where it ends well below the cells' lowest transitions. The index is at 633 nm, from our DFT code's ε∞, with that spectrum's dispersion.", "check_against_measurements": {"summary": "Against measurements on dense films and bulk glasses of oxides and oxynitrides, this method's mean error, and its root-mean-square error in a change, were: density 1% low and 5% (45 cases); Young's modulus 18% low and 21% (29 cases); index 1% high and 3% (34 cases); dielectric constant κ 3% low and 37% (76 cases); Tauc gap 13% low and 23% (31 cases, and 1 with no value). Over amorphous materials of all sorts, they were 1% high and 2% for 50 bond lengths, and 1% high and 13% for 53 coordination numbers. No formation energy or thermal conductivity was compared. Those cases had ε∞ from VASP's finite field at one k-point, so the index and κ with our DFT code's ε∞ haven't been compared with measurements.", "properties": {"density": {"bar": "met", "least_change_taken_as_resolved": "12%"}, "Young's modulus": {"bar": "missed, with an error in a change of 21% (23% among films), against a bar of 11% and 64% for predicting no change", "least_change_taken_as_resolved": "26%"}, "refractive index": {"bar": "missed, with an error in a change of 4.1% among films, against a bar of 3.5% and 19% for predicting no change", "least_change_taken_as_resolved": "7%"}, "dielectric constant κ": {"bar": "missed, with an error in a change of 37% (45% among films), against a bar of 15% and 90% for predicting no change", "least_change_taken_as_resolved": "57%"}, "mean bond length": {"bar": "missed, with an error in a change of 2.7% among films, against a bar of 2% and 22% for predicting no change", "least_change_taken_as_resolved": "4%"}, "mean coordination number": {"bar": "missed, with an error in a change of 13% (15% among films), against a bar of 10% and 69% for predicting no change", "least_change_taken_as_resolved": "17%"}}}, "atoms_in_the_cell": {"Ge": 11, "O": 60, "Sn": 9, "Zn": 20}, "density_g_per_cm3": 5.498, "youngs_modulus_gpa": 89.509, "mean_coordination": 4.675, "mean_bond_length_angstrom": 1.964, "formation_energy_ev_per_atom": -1.662, "static_dielectric_constant": 12.085, "refractive_index": 2.003, "bulk_modulus_gpa": 92.328, "shear_modulus_gpa": 33.438, "electronic_dielectric_constant": 3.85, "hse06_gap_between_levels_at_gamma_ev": 2.774, "failures": [], "structure_from_the_learned_potential": {"cubic_cell_side_angstrom": 10.795, "positions_angstrom": {"Ge": [[7.794, 6.493, 4.039], [1.581, 4.072, 3.851], [6.237, 2.448, 0.628], [5.15, 1.482, 8.529], [5.444, 8.034, 2.569], [1.789, 0.372, 0.729], [10.524, 8.497, 3.744], [2.785, 10.732, 3.828], [10.503, 0.401, 8.018], [3.626, 8.37, 5.56], [6.687, 0.07, 2.402]], "O": [[9.145, 6.742, 7.934], [0.061, 0.587, 1.064], [1.686, 9.938, 10.245], [0.952, 3.869, 8.75], [6.464, 2.779, 8.343], [7.526, 9.358, 10.476], [3.813, 4.046, 6.723], [8.889, 4.12, 8.306], [0.161, 5.08, 3.649], [5.162, 3.801, 0.943], [5.952, 1.137, 10.28], [10.592, 7.928, 5.436], [10.501, 9.469, 8.051], [8.307, 10.104, 6.168], [6.284, 5.661, 9.549], [1.685, 2.96, 2.516], [5.59, 6.748, 1.376], [0.815, 5.891, 7.06], [3.642, 5.739, 8.921], [7.13, 8.349, 7.871], [4.025, 2.786, 9.053], [6.033, 1.672, 2.182], [9.436, 0.846, 9.377], [2.533, 10.422, 2.108], [2.989, 5.394, 1.057], [1.088, 6.925, 9.544], [5.987, 5.995, 4.014], [1.487, 0.974, 4.307], [1.441, 0.956, 8.028], [6.2, 5.039, 6.706], [5.076, 8.151, 9.761], [4.469, 10.629, 8.888], [3.623, 6.673, 6.006], [10.138, 1.3, 6.549], [1.351, 3.453, 5.481], [9.562, 2.193, 3.715], [7.973, 5.291, 2.531], [4.382, 0.532, 4.012], [10.028, 8.502, 0.526], [6.951, 0.184, 4.149], [4.86, 1.203, 6.783], [6.993, 8.233, 3.32], [8.265, 0.269, 1.742], [3.042, 7.936, 0.85], [10.031, 10.176, 3.777], [0.986, 7.949, 2.576], [7.532, 2.193, 5.657], [3.039, 8.657, 7.396], [5.499, 9.7, 1.757], [2.969, 5.171, 3.845], [8.678, 5.132, 5.107], [7.819, 3.056, 0.188], [2.577, 1.816, 0.22], [2.356, 9.381, 4.882], [7.822, 7.474, 5.565], [5.14, 9.138, 5.943], [9.298, 7.299, 3.189], [5.227, 3.451, 4.189], [9.536, 5.617, 10.635], [4.021, 7.94, 3.565]], "Sn": [[5.067, 4.424, 8.316], [5.623, 1.722, 5.049], [10.506, 5.49, 8.818], [4.174, 6.552, 10.682], [8.886, 0.781, 4.948], [9.159, 8.465, 6.922], [1.164, 8.126, 0.338], [9.197, 10.285, 0.215], [4.589, 5.088, 5.181]], "Zn": [[5.997, 4.858, 2.366], [7.873, 4.822, 10.162], [2.663, 6.742, 2.604], [2.59, 10.167, 8.448], [0.261, 1.444, 2.828], [9.337, 6.534, 1.451], [7.029, 7.677, 9.698], [2.098, 2.536, 9.312], [7.934, 3.882, 6.543], [1.245, 1.648, 6.045], [9.2, 4.036, 3.508], [5.571, 9.938, 10.525], [6.836, 9.158, 5.143], [8.305, 2.441, 9.123], [3.109, 3.507, 1.243], [5.181, 8.961, 7.893], [2.326, 6.944, 7.9], [10.542, 5.909, 5.431], [1.966, 4.315, 7.117], [7.219, 6.518, 7.238]]}}, "structure_relaxed_by_dft": {"cubic_cell_side_angstrom": 10.769, "positions_angstrom": {"Ge": [[7.783, 6.498, 4.025], [1.569, 4.057, 3.823], [6.231, 2.438, 0.635], [5.149, 1.467, 8.521], [5.419, 8.001, 2.574], [1.785, 0.371, 0.72], [10.521, 8.492, 3.747], [2.764, 10.707, 3.825], [10.47, 0.41, 7.997], [3.589, 8.341, 5.541], [6.666, 0.05, 2.396]], "O": [[9.122, 6.731, 7.937], [0.053, 0.589, 1.042], [1.675, 9.906, 10.214], [0.95, 3.854, 8.721], [6.458, 2.777, 8.326], [7.489, 9.325, 10.489], [3.817, 3.995, 6.679], [8.871, 4.116, 8.3], [0.165, 5.093, 3.605], [5.144, 3.794, 0.929], [5.96, 1.123, 10.251], [10.583, 7.914, 5.438], [10.486, 9.449, 8.041], [8.305, 10.092, 6.163], [6.262, 5.645, 9.542], [1.67, 2.94, 2.487], [5.569, 6.716, 1.372], [0.813, 5.878, 7.05], [3.639, 5.714, 8.871], [7.127, 8.357, 7.865], [4.021, 2.778, 9.032], [5.992, 1.65, 2.178], [9.398, 0.838, 9.359], [2.513, 10.389, 2.106], [2.946, 5.375, 1.019], [1.101, 6.901, 9.529], [5.965, 6.013, 4.005], [1.49, 1.004, 4.307], [1.439, 0.964, 8.004], [6.183, 5.043, 6.685], [5.047, 8.122, 9.719], [4.442, 10.595, 8.876], [3.58, 6.635, 5.984], [10.101, 1.326, 6.539], [1.303, 3.478, 5.465], [9.531, 2.197, 3.696], [7.951, 5.296, 2.516], [4.367, 0.516, 4.023], [10.008, 8.475, 0.528], [6.936, 0.188, 4.145], [4.888, 1.174, 6.771], [6.983, 8.23, 3.304], [8.249, 0.271, 1.748], [3.059, 7.924, 0.845], [10.027, 10.177, 3.773], [0.994, 7.924, 2.565], [7.513, 2.204, 5.642], [3.009, 8.638, 7.36], [5.458, 9.666, 1.759], [2.983, 5.133, 3.809], [8.665, 5.128, 5.091], [7.819, 3.046, 0.211], [2.606, 1.797, 0.214], [2.305, 9.345, 4.858], [7.811, 7.466, 5.561], [5.12, 9.087, 5.922], [9.286, 7.305, 3.189], [5.249, 3.454, 4.16], [9.535, 5.595, 10.628], [3.991, 7.919, 3.574]], "Sn": [[5.065, 4.4, 8.283], [5.616, 1.72, 5.03], [10.486, 5.475, 8.806], [4.165, 6.519, 10.641], [8.864, 0.796, 4.939], [9.148, 8.444, 6.91], [1.174, 8.101, 0.345], [9.166, 10.251, 0.217], [4.584, 5.079, 5.16]], "Zn": [[5.986, 4.837, 2.366], [7.859, 4.815, 10.158], [2.649, 6.716, 2.591], [2.57, 10.136, 8.423], [0.242, 1.425, 2.811], [9.342, 6.536, 1.454], [7.009, 7.651, 9.687], [2.094, 2.534, 9.298], [7.942, 3.882, 6.531], [1.248, 1.67, 6.047], [9.178, 4.034, 3.489], [5.512, 9.897, 10.512], [6.818, 9.15, 5.145], [8.287, 2.434, 9.11], [3.108, 3.491, 1.24], [5.175, 8.949, 7.869], [2.321, 6.924, 7.869], [10.533, 5.886, 5.412], [1.983, 4.31, 7.099], [7.192, 6.519, 7.231]]}}, "run_times": ["r²SCAN response to a field in our DFT code, 4 runs (100 atoms): 27 to 42 s each on one H100."]}